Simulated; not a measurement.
{"film": "W", "face": "W(110)", "precursor": "WOF4", "co_reactants": ["H2O"], "about": "A calculated cycle of thermal atomic layer deposition (ALD), in growth on one face of the film itself, so it says nothing of nucleation on another material. Its values are calculated, and use a measurement only where they say so. The precursor and the process may never have been tried, and volatility wasn't calculated. * marks an adsorbed species, (g) a gas and (s) a solid. Formulas show which atoms are joined, and no multiple bonds.", "caveat": "In rev-vdW-DF2's tests of this slab with Cl, CO and an adatom, a finer k-mesh than the energies' moved an energy of adsorption by up to 0.04 eV (2.1%), a wider cell (where the site was the same) by 0.010 eV (0.5%), and more held layers by 0.02 eV (0.8%), where the percentages are of those energies' mean size.", "series": ["Thermal ALD on W(110) with H2O, in which the metal's precursor changes", "Thermal ALD on W(110) from WOF4, in which the co-reactant changes", "Thermal ALD from WOF4 and H2O, in which the film or its face changes"], "conditions": "WOF4 at 10 Pa for 2 s, then H2O at 100 Pa for 10 s, each followed by 5 s in vacuum.", "method": {"slab": "The slab was cut from the crystal at rev-vdW-DF2's lattice (a = 3.172 Å), and is 6.7 Å thick, with its lowest 50% of atoms held.", "dft": "Plane-wave PAW DFT in our DFT code. Each adsorbed fragment and each step was calculated alone on a slab about 11 to 14 Å wide. Learned potentials proposed poses and paths, and rev-vdW-DF2 gave the structures and the adsorbates' harmonic vibrations. r²SCAN+rVV10, optB88-vdW and RPBE are single points on those. optB88-vdW is close kin to rev-vdW-DF2, so their agreement shows little. RPBE has no dispersion, and can leave a molecule unbound on those structures, which acts as a false barrier to its landing, so its kinetics means little for bulky precursors.", "network": "The steps were listed by rule: the loss of each ligand, the scissions of small fragments, chosen transfers of H and of ligands, and the ways to volatile products. A step outside that list may be faster. A metal complex or silane that any of our cycles doses is taken only in the pose in which it lands, even where a step makes it on the face. Some have a form that is lower by 0.2 to about 2 eV, so such a step can be far too slow.", "rates": "Harmonic transition-state theory, on the adsorbates' own modes less a saddle's lowest, with those under 50 cm⁻¹ raised to that, and ideal gases with their full entropy. There's no tunnelling, and equivalent paths count once. Diffusion and a molecule's landing in its adsorbed state are assumed to have no barrier. An atom joins or leaves a solid, with no barrier, as a bare adatom. On a flat face a lone one usually lies well above the solid, so the last ligand may leave more easily at a real step or island. A metal atom can also do so with one of the face's O, as at a kink, and in a further run with one halogen. Either can give etching, which may or may not be real. Where DFT's layers of a compound film's own elements, or of Al or Zn, gather into islands, atoms also pass straight between those and the solids, which can speed etching as well as growth, though a step's values are a lone adatom's. Other atoms first have to leave theirs.", "simulation": "Our own mean-field rate equations, with 15 sites a nm² and nothing fitted to measurements, ran from the clean face for up to 100 cycles. Residues can go on building up for thousands, so even a growth that isn't marked as still changing may later fall, or stop. By-products never return, one with a metal, Si or B but no C or H leaves no faster than its vapour pressure in that functional allows (where it isn't also a reactant, and the calculated solids and 100 Pa of O2 can make it up; RPBE's is often many powers of ten above the others', and can give false etching), and the face keeps its structure. In a cycle, residues stay on top and block the face, and a solid that their chemical potentials favour is only noted. The precursor was also run by itself, on the steps that all its cycles on this face share, and once more with its metal's carbides, nitrides, oxides and phosphides free to grow and one atomic layer of the film within reach. Any carbon of its own can also become graphite, with no barrier, in a third such run, and in no other. In those three its own O, and its N except on a nitride, are crowded as its other fragments are. No other solid has a surface of its own, so the model can miss the growth of an oxide that ends a real window. The cycles ended sooner only where they repeated exactly, or were very slow to integrate. Any others are marked as still changing if their deposit varied by over 5% plus 0.005 atoms a nm² in the last 30, unless they swing. A swing's mean can depend on the time steps. Bare foreign adatoms that are under 1e-20 a site name no solid, unless the face also holds islands of them, or bare carbon chains.", "crowding": "A fragment's binding weakens as in DFT's layers of it, or of one with the same two or more atoms other than H, and steeply beyond the densest, which a small cell can make too sharp for a large ligand. Any other, and NH3, is raised by the layer's spreading pressure times its van der Waals footprint, and if it's volatile by at most its binding. Any attraction in DFT's layers is left out, unless single atoms gather into islands. A gas with a calculated vapour pressure counts as volatile above 1e-4 Pa, a sharp switch that can itself start or stop the growth. Only this cycle's own layers lend their curves, so another cycle on this face may crowd the same fragment differently. A molecule that may lie on top of the layer takes almost no room, so one that evaporates slowly can pile up past a layer. A metal complex's saddle is raised as its reactants are, and any other by the mean of its two sides. There are no hydrogen bonds between unlike species, so NH3 and H2O are hindered too much. In 5678 of our rev-vdW-DF2 calculations of a fragment or a saddle in a layer of another, made after this rule was chosen, the mean rise was 0.52 eV, and 0.80 eV by this rule, whose mean error was 0.50 eV (77% of the rises' mean size). 40% of those layers were of O, CO, Cl or F, and 75% on pure metals. A full layer can jam, since a step's products need their whole size in it, which can give a false lack of growth. Growth can be very sensitive to those sizes: making one residue 7% smaller cut one cycle's a hundredfold, and giving fragments that differ only in H their own sizes, in place of one, moved some onsets by over 200 K, in several functionals alike. The model also assumes that H crowds only H, that bare metal atoms crowd only each other, that a co-reactant's own O, N, halogen, Si, B, Al or Zn species crowd only each other (but for O beside a halide or oxide precursor), and that all the rest crowd each other. In DFT's layers those groups do crowd each other. The assumption stands in for a real layer's defects and for reactions on top of it, so the groups' amounts can add up to more than a real face holds. One further run has a single group."}, "checks_against_measurements": ["This model missed our pass mark against published processes (70% of each outcome right, and temperatures within 50 K, better than guessing their median and 75% in order). So did an earlier version, whose cases guided its changes. It ran at its own doses, on flat faces, and is fitted to no case, but wasn't built blind to any. Growth counted, self-limited or not, at any temperature that the paper tried, unless one foreign solid stayed favoured. The figures are rev-vdW-DF2's. Its new cases are too few for a pass. Of 6 processes that grew the metal, it grew it in 3, but all of those are just old cases with one more dose. In 6 that grew an oxide or a nitride, it grew no metal, but nothing else either. For 7 precursors, its temperatures of decomposition were a mean 219 K from the published ones (42% of the absolute temperature; +162 K with its sign), or 120 K (23%; +40 K) if their carbon can become graphite, against 85 K for guessing their median. Many of the published ones are only upper bounds, and one is disputed. On the old cases, which are no test of the changes, it grew the metal in 19 of the 24 that did (RPBE in 4, and rev-vdW-DF2 in 2 if every adsorbate crowds every other), and wrongly in 3 of the 11 that didn't. It was off by 78 K (16%; +58 K) in 18 lowest reported temperatures of growth, against 47 K for guessing, and by 267 K (50%; +255 K) in 8 of decomposition, or 126 K (24%; +37 K) with graphite, against 86 K. Temperatures outside 50 to 650 °C count as those ends, and without graphite 9 of the 15 precursors didn't decompose below 650 °C. Most of the processes that grew the metal burn the ligands of Ru, Rh or Ir, and none confirms the model's growth from a chloride, or of a silicide or an aluminide.", "The model also missed our pass mark on published processes for Co, Cu, Ni, Pt, W and four nitrides, with no silicide or aluminide among them. They were listed beforehand, but the model was then changed after runs on closely related cycles, and a few weren't calculated. In rev-vdW-DF2 it grew the metal in 13 of 15 that did (7 if every adsorbate crowds every other, and 4 in RPBE), though two of those were only a Cu precursor's own decomposition. The count stayed at 13 until more of nitrogen's steps were added, which made it 14, but that came after these results had been seen, so the gain is no test. It grew the metal in just 2 of 12 more that had been set aside as poorer tests. It grew a conducting nitride in 2 of 10 that did, and only from 450 °C. Of 28 that gave an oxide, another nitride or nothing, it wrongly grew the conductor in 11 (4 with that crowding), and nothing in 14. With O₂ or O₃ as the only co-reactant, all 12 processes of Co, Cu, Ni and W really gave oxides, but it gave the metal in 7. It was off by a mean 122 K (23% of the absolute temperature; +89 K with its sign) in 11 lowest reported temperatures of growth, most of all on the nitrides, against 79 K for guessing their median. In 11 temperatures of decomposition, many only bounds and none on Cu or Ni, it was off by 264 K (51%; +264 K), or 135 K (26%; +84 K) with graphite, against 66 K. Those figures count as 650 °C the 2 that didn't grow below that, and the 7 that didn't decompose (1 with graphite).", "Against the tabulated enthalpies of 26 whole reactions of 12 precursors (halides, carbonyls and RuO₄), for each molecule of precursor, the mean absolute error was 1.57 eV (47% of the mean size) in rev-vdW-DF2, 1.59 (47%) in r²SCAN+rVV10, 1.94 (57%) in optB88-vdW and 1.76 (52%) in RPBE. Every one was too far uphill in every method, so the methods' spread doesn't show this error. VASP repeated three of them in all but RPBE, and was a further 0.05 to 0.36 eV uphill (2% to 13% of the error). In rev-vdW-DF2, 93 differences between them of over 0.3 eV (5.1 on average) were 15% off, and 95% had the right sign. So rev-vdW-DF2 missed our pass mark (0.5 eV and 15%). For 3 that burn two precursors' ligands, the mean absolute error was 5.53 eV (8.9% of the mean size) in rev-vdW-DF2, 4.46 (7.1%) in r²SCAN+rVV10, 5.67 (9.1%) in optB88-vdW and 4.88 (7.8%) in RPBE. So rev-vdW-DF2 missed our pass mark (the same).", "Against 15 barriers of small molecules on Ru, Rh, Ir and NiAl, derived from measurements (three are those of functionals that match molecular beams, one of them RPBE), the mean absolute error was 0.41 eV (46% of the mean size) in rev-vdW-DF2, 0.50 (55%) in r²SCAN+rVV10, 0.35 (39%) in optB88-vdW and 0.16 (18%) in RPBE. On average rev-vdW-DF2 put the 7 from the gas 0.56 eV (77%) too low, the 5 splittings on the surface 0.29 eV (31%) too low and the 3 recombinations 0.28 eV (22%) too high. In rev-vdW-DF2, 29 differences between them of over 0.2 eV (0.87 on average) were 58% off, and 86% had the right sign. So rev-vdW-DF2 missed our pass mark (0.2 eV and 25%, with differences under 50% off and 85% right in sign). RPBE met it. Trends between faces are barely tested. No measured case had a halogen, a precursor or a large ligand, or was on Mo or a silicide.", "Against 9 binding energies of H, O and small molecules on Ru, Rh and Ir, derived from measurements, the mean absolute error was 0.33 eV (29% of the mean size) in rev-vdW-DF2, 0.49 (43%) in r²SCAN+rVV10, 0.33 (29%) in optB88-vdW and 0.29 (25%) in RPBE. In rev-vdW-DF2, all of them were too strong. RPBE's error is mostly that of NH₃ and two alkanes, which it binds too weakly or not at all. In rev-vdW-DF2, 7 differences between them of over 0.2 eV (0.61 on average) were 25% off, and 100% had the right sign. So rev-vdW-DF2 missed our pass mark (0.2 eV and 25%, with differences under 50% off and 85% right in sign). Trends between faces are barely tested. No measured case had a halogen, a precursor or a large ligand, or was on Mo or a compound."], "this_network": {"fragments": 27, "steps": {"with a saddle": 36, "with an estimated top": 2, "dropped, since a fragment of theirs falls apart by itself": 1}, "layers": 4}, "how_steps_are_given": "Each functional's list is the reaction energy and the barrier (electronic, in eV), and log10 of the rate constant per second at 200, 300 and 400 °C. All are for the bare face, and count from reactants that lie apart, so crowding changes them. A rate is the constant times each reactant's coverage, and a landing's is for one site at its dose's pressure. The bonds and the prefactor are rev-vdW-DF2's, and the prefactor goes with the electronic barrier at 300 °C. The lists of fastest steps rank only scissions, chosen transfers and desorption, and not additions or most other reverse steps, which may be faster.", "cycle": {"simulation": "rev-vdW-DF2's at 400 °C", "outcome": "no growth of W, with solid W17O47 favoured", "route": "A closed route for one unit of film, which doesn't run at any useful rate. It's pieced together from the commonest steps in any of that simulation's cycles, with a preference for taking up a co-reactant and for ordinary by-products.", "net": {"reaction": "WOF4(g) + 2 H2O(g) → W(s) + 3/2 O2(g) + 4 HF(g)", "electronic energy, and free energy at 200, 300 and 400 °C with each gas at 1 bar, in eV": {"rev-vdW-DF2": [9.35, 7.63, 7.3, 6.97], "r²SCAN+rVV10": [9.54, 7.81, 7.48, 7.15], "optB88-vdW": [9.67, 7.94, 7.61, 7.28], "RPBE": [9.16, 7.43, 7.1, 6.77]}, "agreement": "The functionals agree on the sign at 300 °C, where they differ by up to 0.51 eV, or 7% of its mean size.", "by_other_methods": {"about": "Enthalpy at 298 K, partly from measurement. The gases and the solid's free atoms are in each method, in Gaussians, with rev-vdW-DF2's vibrations. The atoms condense by their elements' measured enthalpies of sublimation (CRC Handbook, 2000), and a compound forms from its elements in rev-vdW-DF2. It has no spin–orbit coupling, whose lowering of a heavy atom would put deposition further downhill. No rate or simulation uses it. Against the tabulated enthalpies of 12 reductions of gaseous halides and oxides by H₂, the mean absolute error was 0.46 eV (20% of the mean size) in ωB97M-V, 0.55 (23%) in ωB97M(2) and 0.35 (15%) in CCSD(T). So ωB97M-V missed our pass mark (0.5 eV and 15%). On the 26 reactions by which the slabs' methods were checked, the mean absolute error was 0.72 eV (21% of the mean size) in ωB97M-V, 0.85 (25%) in ωB97M(2) and 0.32 (9.4%) in CCSD(T). On the 3 that burn ligands, the mean absolute error was 1.68 eV (2.7% of the mean size) in ωB97M-V, 1.68 (2.7%) in ωB97M(2) and 0.32 (2.1%) in CCSD(T) (on the 1 that gave a value). No scored case had Rh or Ir.", "enthalpy_at_25_°C_eV": {"CCSD(T)": 9.02, "ωB97M-V": 8.64, "ωB97M(2)": 9.25}}}, "doses": [{"dose": "WOF4", "sum": "WOF4(g) → W(s) + 4 F* + O*", "steps": [{"step": "WOF4(g) → WOF4*", "rev-vdW-DF2": [-2.87, 0.0, 3.7, 3.6, 3.6], "r²SCAN+rVV10": [-3.4, 0.0, 3.7, 3.6, 3.6], "optB88-vdW": [-2.9, 0.0, 3.7, 3.6, 3.6], "RPBE": [-1.44, 0.0, 3.7, 3.6, 3.6]}, {"step": "WOF4* → WOF3* + F*", "rev-vdW-DF2": [-0.76, 0.15, 11.4, 11.7, 11.9], "r²SCAN+rVV10": [-0.8, 0.19, 11.0, 11.4, 11.6], "optB88-vdW": [-0.76, 0.14, 11.5, 11.7, 11.9], "RPBE": [-0.79, 0.07, 12.3, 12.4, 12.5], "bonds_at_the_saddle": "W–F 2.90 Å", "log10_prefactor": 13.0}, {"step": "WOF3* → WOF2* + F*", "rev-vdW-DF2": [0.15, 0.78, 4.7, 6.2, 7.2], "r²SCAN+rVV10": [0.18, 0.82, 4.3, 5.8, 6.9], "optB88-vdW": [0.15, 0.77, 4.8, 6.2, 7.2], "RPBE": [0.14, 0.76, 5.0, 6.4, 7.4], "bonds_at_the_saddle": "W–F 2.53 Å", "log10_prefactor": 13.0}, {"step": "WOF2* → WF2* + O*", "rev-vdW-DF2": [-0.64, 0.33, 9.1, 9.7, 10.2], "r²SCAN+rVV10": [-0.76, 0.27, 9.8, 10.3, 10.6], "optB88-vdW": [-0.6, 0.35, 8.9, 9.5, 10.0], "RPBE": [-0.41, 0.48, 7.5, 8.4, 9.0], "bonds_at_the_saddle": "W–O 2.62 Å", "log10_prefactor": 12.6}, {"step": "WF2* → WF* + F*", "rev-vdW-DF2": [0.23, 0.71, 5.9, 7.2, 8.1], "r²SCAN+rVV10": [0.23, 0.79, 5.0, 6.5, 7.5], "optB88-vdW": [0.23, 0.71, 5.9, 7.2, 8.2], "RPBE": [0.08, 0.51, 8.1, 9.0, 9.7], "bonds_at_the_saddle": "W–F 2.59 Å", "log10_prefactor": 13.5}, {"step": "WF* → W* + F*", "rev-vdW-DF2": [0.62, 0.96, 2.4, 4.1, 5.4], "r²SCAN+rVV10": [0.65, 1.06, 1.3, 3.2, 4.6], "optB88-vdW": [0.61, 0.93, 2.6, 4.4, 5.6], "RPBE": [0.86, 1.13, 0.5, 2.6, 4.1], "bonds_at_the_saddle": "W–F 3.23 Å", "log10_prefactor": 12.5}, {"step": "W* → W(s)", "reaction_energy_eV": {"rev-vdW-DF2": -1.3, "r²SCAN+rVV10": -1.36, "optB88-vdW": -1.22, "RPBE": -1.2}}]}, {"dose": "H2O", "sum": "2 H2O(g) + 4 F* + O* → 3/2 O2(g) + 4 HF(g)", "steps": [{"step": "H2O(g) → H2O*", "times": "2", "rev-vdW-DF2": [-0.72, 0.0, 5.3, 5.2, 5.2], "r²SCAN+rVV10": [-0.86, 0.0, 5.3, 5.2, 5.2], "optB88-vdW": [-0.72, 0.0, 5.3, 5.2, 5.2], "RPBE": [-0.33, 0.0, 5.3, 5.2, 5.2]}, {"step": "H2O* + O* → 2 OH*", "times": "2", "rev-vdW-DF2": [-0.03, 0.37, 9.1, 9.6, 9.9], "r²SCAN+rVV10": [-0.12, 0.33, 9.4, 9.9, 10.2], "optB88-vdW": [-0.03, 0.39, 8.8, 9.4, 9.7], "RPBE": [0.22, 0.57, 6.9, 7.8, 8.4], "bonds_at_the_saddle": "O–H 1.19 Å, H–O 1.23 Å", "log10_prefactor": 12.8}, {"step": "OH* + F* → HF* + O*", "times": "4", "rev-vdW-DF2": [0.33, 0.34, 9.9, 10.4, 10.7], "r²SCAN+rVV10": [0.4, 0.4, 9.2, 9.8, 10.2], "optB88-vdW": [0.37, 0.37, 9.5, 10.1, 10.4], "RPBE": [0.15, 0.27, 10.6, 11.0, 11.2], "bonds_at_the_saddle": "F–H 1.10 Å, H–O 1.28 Å", "log10_prefactor": 13.4}, {"step": "HF* → HF(g)", "times": "4", "rev-vdW-DF2": [0.31, 0.31, 11.0, 11.5, 11.8], "r²SCAN+rVV10": [0.41, 0.41, 9.9, 10.6, 11.1], "optB88-vdW": [0.31, 0.31, 11.0, 11.5, 11.8], "RPBE": [0.04, 0.04, 13.0, 13.1, 13.1], "log10_prefactor": 14.2}, {"step": "2 O* → O2*, with no saddle by assumption", "times": "3/2", "note": "Many starts of O2* fell apart as they relaxed on the learned potential PET-MAD, so the simulation lets it split and rejoin with no saddle, beside any path that has one. DFT didn't test that.", "reaction_energy_eV": {"rev-vdW-DF2": 6.97, "r²SCAN+rVV10": 7.58, "optB88-vdW": 6.98, "RPBE": 6.43}}, {"step": "O2* → O2(g)", "times": "3/2", "rev-vdW-DF2": [1.62, 1.62, -0.9, 2.0, 4.0], "r²SCAN+rVV10": [1.41, 1.41, 1.3, 3.8, 5.5], "optB88-vdW": [1.65, 1.65, -1.2, 1.7, 3.7], "RPBE": [1.17, 1.17, 3.9, 5.9, 7.3], "log10_prefactor": 16.2}]}]}, "competing_reactions": {"fastest_steps_of_each_reactant_and_ligand": {"WOF4*": [{"step": "WOF4* → WOF3* + F*", "values": "as above"}, {"step": "WOF4* → WF4* + O*", "rev-vdW-DF2": [-0.96, 0.14, 11.0, 11.2, 11.4], "r²SCAN+rVV10": [-1.1, 0.08, 11.6, 11.7, 11.8], "optB88-vdW": [-0.94, 0.15, 10.8, 11.1, 11.3], "RPBE": [-0.91, 0.2, 10.4, 10.7, 11.0], "bonds_at_the_saddle": "W–O 2.47 Å", "log10_prefactor": 12.5}, {"step": "WOF4* + H* → WOF3* + HF*", "note": "Its top is the highest of several saddles.", "rev-vdW-DF2": [0.85, -7.9, -4.2, -1.6], "r²SCAN+rVV10": [1.02, 2.15, -9.0, -5.0, -2.3], "optB88-vdW": [0.88, 2.11, -8.6, -4.7, -2.0], "RPBE": [0.65, 2.21, -9.6, -5.6, -2.8], "bonds_at_the_saddle": "W–F 2.18 Å, F–H 1.16 Å", "log10_prefactor": 13.8}, {"step": "WOF4* → WOF4(g)", "rev-vdW-DF2": [2.87, 2.87, -12.5, -7.3, -3.7], "r²SCAN+rVV10": [3.4, 3.4, -18.1, -12.0, -7.7], "optB88-vdW": [2.9, 2.9, -12.8, -7.6, -3.9], "RPBE": [1.44, 1.44, 2.7, 5.2, 7.0], "log10_prefactor": 17.9}], "H2O*": [{"step": "H2O* → OH* + H*", "rev-vdW-DF2": [-1.32, 0.46, 9.2, 9.7, 10.1], "r²SCAN+rVV10": [-1.53, 0.44, 9.3, 9.8, 10.2], "optB88-vdW": [-1.3, 0.5, 8.7, 9.3, 9.8], "RPBE": [-1.08, 0.61, 7.5, 8.4, 8.9], "bonds_at_the_saddle": "O–H 1.18 Å", "log10_prefactor": 13.7}, {"step": "H2O* + O* → 2 OH*", "values": "as above"}, {"step": "H2O* → H2O(g)", "rev-vdW-DF2": [0.72, 0.72, 8.2, 9.3, 10.1], "r²SCAN+rVV10": [0.86, 0.86, 6.7, 8.2, 9.1], "optB88-vdW": [0.72, 0.72, 8.2, 9.4, 10.1], "RPBE": [0.33, 0.33, 12.4, 12.8, 13.1], "log10_prefactor": 15.7}]}, "the_precursor_alone": {"about": "One dose and purge of the precursor on the clean face at 400 °C, in rev-vdW-DF2's simulation.", "gases_given_off_less_taken_up_per_nm2": {"WOF4(g)": -49, "WF6(g)": 26, "WO2F2(g)": 18, "WF5(g)": 0.071}, "left_on_each_nm2": {"O*": 13, "F*": 0.09}, "doubt": "For its gases to leave at 400 °C, the model's crowding has to weaken their binding: WO2F2's by at least 1.2 eV. On a real face they may stay, or react in another way.", "one_of_its_routes": "WOF4(g) → 1/2 WF6(g) + 1/2 WO2F2(g)", "steps": [{"step": "WOF4(g) → WOF4*", "values": "as above"}, {"step": "WOF4* → WF4* + O*", "times": "1/2", "values": "as above"}, {"step": "WOF4* → WOF3* + F*", "times": "1/2", "values": "as above"}, {"step": "WOF3* → WOF2* + F*", "times": "1/2", "values": "as above"}, {"step": "WF4* + F* → WF5*", "times": "1/2", "rev-vdW-DF2": [0.54, 0.82, 2.9, 4.5, 5.5], "r²SCAN+rVV10": [0.55, 0.82, 2.9, 4.5, 5.5], "optB88-vdW": [0.55, 0.83, 2.9, 4.4, 5.5], "RPBE": [0.55, 0.9, 2.1, 3.8, 5.0], "bonds_at_the_saddle": "W–F 2.09 Å", "log10_prefactor": 11.7}, {"step": "WF5* + F* → WF6*", "times": "1/2", "rev-vdW-DF2": [1.99, 1.99, -7.1, -3.3, -0.6], "r²SCAN+rVV10": [2.14, 2.14, -8.7, -4.6, -1.7], "optB88-vdW": [1.86, 1.86, -5.7, -2.1, 0.4], "RPBE": [1.49, 1.49, -2.4, 0.1, 1.9], "bonds_at_the_saddle": "W–F 2.18 Å", "log10_prefactor": 14.2}, {"step": "WF6* → WF6(g)", "times": "1/2", "rev-vdW-DF2": [1.14, 1.14, 3.7, 5.6, 7.0], "r²SCAN+rVV10": [1.62, 1.62, -1.5, 1.4, 3.4], "optB88-vdW": [1.32, 1.32, 1.8, 4.1, 5.7], "RPBE": [0.17, 0.17, 13.0, 13.1, 13.1], "log10_prefactor": 15.7}, {"step": "WOF2* + O* → WO2F2*", "times": "1/2", "rev-vdW-DF2": [0.53, 0.8, 4.1, 5.6, 6.6], "r²SCAN+rVV10": [0.55, 0.81, 4.0, 5.5, 6.5], "optB88-vdW": [0.56, 0.8, 4.1, 5.6, 6.6], "RPBE": [0.66, 0.78, 4.3, 5.8, 6.8], "bonds_at_the_saddle": "W–O 2.71 Å", "log10_prefactor": 12.6}, {"step": "WO2F2* → WO2F2(g)", "times": "1/2", "rev-vdW-DF2": [3.74, 3.74, -21.5, -14.7, -9.9], "r²SCAN+rVV10": [4.34, 4.34, -27.9, -20.0, -14.4], "optB88-vdW": [3.7, 3.7, -21.0, -14.3, -9.6], "RPBE": [2.24, 2.24, -5.5, -1.5, 1.3], "log10_prefactor": 18.2}]}, "by_thermodynamics": {"about": "Each reactant's most favourable overall reaction by itself or with the film, whatever its rate, among the calculated solids and this network's gases, by rev-vdW-DF2's free energy at 300 °C.", "WOF4": "none", "H2O": {"reaction": "0.3617 W(s) + H2O(g) → 0.02128 W17O47(s) + H2(g)", "electronic energy, and free energy at 200, 300 and 400 °C with each gas at 1 bar, in eV": {"rev-vdW-DF2": [-0.67, -0.65, -0.61, -0.58], "r²SCAN+rVV10": [-0.68, -0.66, -0.62, -0.59], "optB88-vdW": [-0.85, -0.83, -0.79, -0.76], "RPBE": [-0.35, -0.33, -0.29, -0.26]}, "agreement": "The functionals agree on the sign at 300 °C, where they differ by up to 0.50 eV, or 87% of its mean size."}}, "decomposition_in_the_gas": {"method": "Single points in Gaussian bases in our DFT code, on PBE0-D3(BJ) structures, for the single steps that a search with the learned potential OrbMol-v2 found likeliest. Saddles have transition-state theory's rates, and bonds that break without one a ceiling, from rejoining at every collision. The rates are for 10 Pa of the vapour in 100 Pa of N2, and are forward ones alone, so less is lost where the products rejoin. Surfaces, chains and routes of several steps aren't counted, and can be far faster. Against 5 measured rates of silanes' and aluminium alkyls' eliminations at high pressure, the rates were off by a mean factor of 18.1 in ωB97M-V, 19.8 in PBE0-D3(BJ) and 86.0 in r²SCAN-D4. As free-energy barriers, in ωB97M-V, 8 differences between them of over 0.2 eV (0.68 on average) were 29% off, and 100% had the right sign. So ωB97M-V missed our pass mark (tenfold, with differences under 50% off and 85% right in sign). No transition metal's rate was checked, nor the slowing at low pressure. These rates aren't in the simulation.", "WOF4": {"fastest_at_400_°C": "WOF4 → WOF3 + F", "log10 of a ceiling on the calculated channels' forward rate per second at 200, 300 and 400 °C": {"ωB97M-V": [-39.7, -29.6, -22.5], "PBE0-D3(BJ)": [-39.5, -29.4, -22.4], "r²SCAN-D4": [-42.5, -31.9, -24.5], "ωB97M(2)": [-40.7, -30.4, -23.2], "CCSD(T)": [-40.8, -30.5, -23.3]}}, "H2O": {"fastest_at_400_°C": "H2O → OH + H", "log10 of a ceiling on the calculated channels' forward rate per second at 200, 300 and 400 °C": {"ωB97M-V": [-45.4, -36.0, -29.4], "PBE0-D3(BJ)": [-44.1, -35.0, -28.5], "r²SCAN-D4": [-44.1, -34.9, -28.5], "ωB97M(2)": [-45.7, -36.3, -29.6], "CCSD(T)": [-45.7, -36.3, -29.6]}}}}, "simulated_growth": {"about": "Simulated every 25 °C. Growth is the metal's atoms a nm² in the last cycle, and counts from 0.15. It's unlimited, as in chemical vapour deposition, if it's over 30 or if a dose of the precursor by itself still deposits over a quarter as much after 200 to 1,900 s of it, on the shared steps, which lack any traps or routes that this cycle's add. That deposit may then still be changing, by tenfold or more. What one reactant deposits otherwise is named at about that share, and etching is a net loss of the metal. Such rates assume an endless supply of gas. Self-limited growth needn't be saturated, since the cycle may clear the residues that stop a reactant by itself. A window is where growth is self-limited, the metal's share of the deposit is within 9 at.% of the film's, the precursor doesn't go on depositing with its residues, and no foreign solid is named. One is named only if it's favoured at the end of every dose (in unlimited growth, of the precursor's), among the elements and the incomplete set of compounds, nearly all binary, that were calculated. The face also has to hold over one atom a nm² of each of its foreign elements, even if only in whole ligands, so a solid may be favoured within a window too. Of several, the one that gains most for each of its atoms is named, though another may be more stable. All four functionals put every checked deposition from a halide, a carbonyl or RuO4 too far uphill, by about half of its enthalpy's mean size, so a lack of growth, or etching, may be false even where they agree.", "doubt": "WO2F2 leaves as fast as its vapour pressure in the model allows at 200 to 250 °C in r²SCAN+rVV10; 175 to 200 °C in optB88-vdW. That rate is an upper bound, and the pressure can be several powers of ten off, so any etching, onset or end of growth there is unsure. Near or below the simulated amounts of O*, DFT's layers rebuild the face or react, so their saturation is unsure, and a real face may go on reacting.", "rev-vdW-DF2": {"outcomes": {"50 °C": "no growth of W", "75 to 650 °C": "no growth of W, with solid W17O47 favoured"}, "°C": [100, 150, 200, 250, 300, 350, 400], "W in a cycle": [0, 0, 0, 0, 0, 0, 0], "W from the precursor alone": [0, 0.013, 0.026, 0, 0, 0, 0], "at_400_°C_where_the_cycles_give_no_growth": {"left_on_each_nm2": {"O*": 14}}}, "r²SCAN+rVV10": {"outcomes": {"50 to 75 °C": "no growth of W, with solid WO2 favoured", "100 °C": "no growth of W, with solid W17O47 favoured", "125 to 150 °C": "no growth of W, with solid WO2 favoured", "175 to 650 °C": "no growth of W, with solid W17O47 favoured"}, "°C": [100, 150, 200, 250, 300, 350, 400], "W in a cycle": [0, 0, 0, 0, 0, 0, 0], "W from the precursor alone": [0, 0, 0.024, 0.0093, 0, 0, 0], "at_400_°C_where_the_cycles_give_no_growth": {"left_on_each_nm2": {"O*": 14}}}, "optB88-vdW": {"outcomes": {"50 to 650 °C": "no growth of W, with solid W17O47 favoured"}, "°C": [100, 150, 200, 250, 300, 350, 400], "W in a cycle": [0, 0, 0, 0, 0, 0, 0], "W from the precursor alone": [0, 0.0091, 0.025, 0, 0, 0, 0], "at_400_°C_where_the_cycles_give_no_growth": {"left_on_each_nm2": {"O*": 14}}}, "RPBE": {"outcomes": {"50 to 275 °C": "no growth of W", "300 to 650 °C": "no growth of W, with solid W17O47 favoured"}, "°C": [100, 150, 200, 250, 300, 350, 400], "W in a cycle": [0, 0, 0, 0, 0, 0, 0], "W from the precursor alone": [0, 0.025, 0.019, 0, 0, -0.017, -0.23], "at_400_°C_where_the_cycles_give_no_growth": {"left_on_each_nm2": {"O*": 14}}}, "rev-vdW-DF2, if every adsorbate crowds every other": {"50 to 125 °C": "no growth of W", "150 to 650 °C": "no growth of W, with solid W17O47 favoured"}, "rev-vdW-DF2, if a metal atom can join or leave the film with one halogen, as at a kink": {"50 to 650 °C": "no growth of W, with solid W17O47 favoured"}}, "one_simulated_cycle": {"about": "Cycle 100 of rev-vdW-DF2's simulation at 400 °C, on each nm². Only the largest amounts are given.", "doses": [{"dose": "WOF4", "gases_given_off_less_taken_up": {}, "left_after_its_purge": {"O*": 14}}, {"dose": "H2O", "gases_given_off_less_taken_up": {}, "left_after_its_purge": {"O*": 14}}]}, "simulated_window_up_to_400_°C": {"rev-vdW-DF2": "none", "r²SCAN+rVV10": "none", "optB88-vdW": "none", "RPBE": "none", "agreement": "No functional has one.", "rev-vdW-DF2, if every adsorbate crowds every other": "none", "rev-vdW-DF2, if a metal atom can join or leave the film with one halogen, as at a kink": "none"}}